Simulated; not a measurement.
{"formula": "Mg2Ag3Sn2", "space_group": "Immm", "property": "relaxed structure and formation energy", "method": {"name": "r²SCAN", "program": "dft", "known_error": "On alloys and other crystals with few anions or none in our tests, it missed measured formation enthalpies by 0.05 eV per atom and volumes by 1.5% on average. Its competing phases and elements may have used any of our builds. Put on one zero, their energies agreed within 0.13 meV per atom in nine of ten, but about one magnetic run in fifty ended in another state."}, "notes": ["A learned potential took the relaxation's first steps, and DFT finished it. No distortion of lower symmetry was looked for, except any that an order of spins or orbitals brings, so the crystal may be unstable against one.", "The values with spin–orbit coupling rest on a further run, with no atom moved. All the others leave it out.", "The hull is built from a list of measured and predicted phases of these elements, in the same method. Most of those were relaxed by a learned potential and then loosely by DFT, which in a few left the potential's cell as it was.", "In our tests the cohesive energies of 22 transition metals missed by 0.4 eV per atom on average, and a compound carries its elements' errors in proportion.", "The states at the Fermi level are averaged over about 0.1 eV.", "A label such as Ag1 counts that element's sites, in the structure's order.", "The formation energy is relative to hcp Mg, fcc Ag and grey Sn.", "Our list of phases has no other structure of this formula, so none was compared.", "r²SCAN puts grey tin, the reference for Sn, about 0.1 eV per atom too far below white tin, the metal (against the real difference in Mehl et al., arXiv:2010.07168). So a metal's formation energy can be about 0.1 eV too high for each Sn atom, as our fit to measured intermetallics also finds, with a wide scatter. That changes its energy above the hull only where elemental Sn is a competing phase."], "structure": {"cell": {"a": 4.469, "b": 4.439, "c": 14.996}, "sites": [["Mg", "4i", 0, 0, 0.1166], ["Ag", "2b", 0, 0.5, 0.5], ["Ag", "4j", 0.5, 0, 0.2587], ["Sn", "4i", 0, 0, 0.3793]], "relaxed_in": "r²SCAN", "before_relaxation": {"source": "a calculated one from the Alexandria database", "space_group": "Immm", "cell": {"a": 4.536, "b": 4.584, "c": 14.677}, "sites": [["Mg", "4i", 0, 0, 0.1183], ["Ag", "2b", 0, 0.5, 0.5], ["Ag", "4j", 0.5, 0, 0.2572], ["Sn", "4i", 0, 0, 0.3797]]}}, "values": {"formation_energy_eV_per_atom": -0.051, "energy_above_hull_meV_per_atom": 85, "cohesive_energy_eV_per_atom": 2.7, "band_gap_eV": 0.0, "states_at_fermi_level_per_eV_per_atom": 0.31, "unenhanced_sommerfeld_coefficient_mJ_per_K2_per_mol_of_atoms": 0.72, "density_g_per_cm3": 6.81, "volume_Å3_per_atom": 21.25, "magnetic_order": "none", "formation_energy_with_spin_orbit_eV_per_atom": -0.051, "band_gap_with_spin_orbit_eV": 0.0, "states_at_fermi_level_with_spin_orbit_per_eV_per_atom": 0.31, "dimensions_of_bonding": 3, "is_polar": false, "nearest_neighbours_Å": {"Mg–Ag": 2.84, "Ag–Sn": 2.86}, "neighbours": {"Mg": "6 Ag (2 at 2.84, 2 at 2.90 and 2 at 3.09 Å), 4 Sn at 3.15 Å and 1 Mg at 3.50 Å", "Ag1": "4 Mg at 2.84 Å and 4 Sn at 2.86 Å", "Ag2": "4 Sn (2 at 2.88 and 2 at 3.03 Å), 4 Mg (2 at 2.90 and 2 at 3.09 Å) and 4 Ag at 3.16 Å", "Sn": "6 Ag (2 at 2.86, 2 at 2.88 and 2 at 3.03 Å), 4 Mg at 3.15 Å and 1 Sn at 3.62 Å"}, "lowest_mixture_of_other_formulas": [{"formula": "MgAgSn", "space_group": "F-43m", "share_of_atoms": 0.643, "formation_energy_eV_per_atom": -0.153, "structure_is_by_analogy": true}, {"formula": "MgAg3", "space_group": "Cmcm", "share_of_atoms": 0.286, "formation_energy_eV_per_atom": -0.13, "structure_is_by_analogy": true}, {"formula": "Sn", "share_of_atoms": 0.071}], "energy_above_that_mixture_meV_per_atom": 85}, "notes_on_the_results": {"notes": ["No lower state came from starting with parallel spins."]}, "run_times": {"relaxation_and_ground_state": ["The learned potential PET-MAD, first guess at the structure, which DFT may not use (7 atoms): 13 s on 4 vCPUs (AMD EPYC).", "r²SCAN single point, 5 runs (7 atoms): from 9 s (240 k-points, light settings) to 17 s (576 k-points) on 4 vCPUs (AMD EPYC), summing to 63 s.", "r²SCAN relaxation (7 atoms, 243 k-points, 4 steps): 16 s on 4 vCPUs (AMD EPYC).", "r²SCAN relaxation (7 atoms, 576 k-points, 4 steps): 9 s on 16 vCPUs (AMD EPYC).", "r²SCAN single point with band energies (7 atoms, 336 k-points, bands at 249 k-points): 8 s on 16 vCPUs (AMD EPYC).", "r²SCAN single point with density of states (7 atoms, 147 k-points, 1,176-point k-mesh for the density of states): 26 s on 4 vCPUs (AMD EPYC).", "r²SCAN+SOC single point with density of states (7 atoms, 147 k-points, 1,176-point k-mesh for the density of states): 22 s on 16 vCPUs (AMD EPYC).", "Together these used 18 vCPU-minutes."]}}